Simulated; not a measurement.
{"formula": "Ca2MgZn5", "space_group": "Cmcm", "property": "plasma frequency and Fermi velocity", "method": {"name": "r²SCAN", "program": "The DFT code and BoltzTraP2 26.3.1", "known_error": "In our tests on 28 metals, its plasma frequencies missed the measured ones by 13% in the median and were mostly too high, most of all in the magnets Fe and FeSn, at 1.7 and 2.6 times the measured."}, "notes": ["BoltzTraP2 interpolated the bands from 2024 irreducible k-points. The sums over the Fermi surface are at 300 K, without spin–orbit coupling. The plasma frequency is Drude's, unscreened. All electrons are taken to have one mean free path λ, which isn't calculated. Correlations that make electrons heavier are left out."], "structure": {"cell": {"a": 4.39, "b": 16.286, "c": 9.298}, "sites": [["Ca", "4a", 0, 0, 0], ["Ca", "4c", 0, 0.2046, 0.25], ["Mg", "4c", 0, 0.5581, 0.25], ["Zn", "4c", 0, 0.3921, 0.25], ["Zn", "8f", 0, 0.184, 0.6119], ["Zn", "8f", 0, 0.3423, 0.5136]], "relaxed_in": "r²SCAN", "starting_structure": "a calculated one from the Alexandria database"}, "values": {"plasma_frequency_eV": 4.41, "rms_fermi_velocity_1e5_m_per_s": 5.66, "resistivity_times_mean_free_path_1e-16_ohm_m2": 15.5, "lowest_plasma_frequency_eV": 3.48, "highest_plasma_frequency_eV": 5.16, "resistivity_times_mean_free_path_along_best_axis_1e-16_ohm_m2": 12.1, "resistivity_times_mean_free_path_along_worst_axis_1e-16_ohm_m2": 22.1}, "ground_state": {"method": "r²SCAN", "program": "dft", "energy_above_hull_meV_per_atom": 88, "magnetic_order": "none"}, "notes_on_the_results": {"notes": ["The plasma frequency is 5.16 eV along a, 4.42 along c and 3.48 along b, with a root mean square of 4.41. On their own k-mesh, these sums have 0.48 states per eV and atom at the Fermi level.", "The resistivity times λ is 12.1 × 10⁻¹⁶ Ω m² along a, 15.2 along c and 22.1 along b, with a harmonic mean of 15.5."]}, "run_times": {"this_property": ["r²SCAN single point with band energies, 10 runs (16 atoms, 144 k-points): from 17 s (bands at 320 k-points) to 84 s (bands at 770 k-points) on 16 vCPUs, summing to 5.8 min.", "BoltzTraP2, band interpolation and Boltzmann transport, 5 runs (16 atoms, 11 bands): from 8 s (64 irreducible k-points) to 53 s (2,024 irreducible k-points) on 4 vCPUs (AMD EPYC), summing to 98 s.", "Together these used 99 vCPU-minutes."]}}